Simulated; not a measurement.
{"formula": "Sr2Pd4AgGa3", "space_group": "P-4m2", "property": "optical response and colour of a metal", "method": {"name": "r²SCAN", "program": "dft", "known_error": "In our tests on 21 metals, its reflectance near 633 nm missed the measured one by 4 percentage points in the median, but by 19 to 28 in copper, TiN and AuAl₂, and in an earlier test by 38 in VN."}, "notes": ["The spectrum is that of independent particles, without local fields or spin–orbit coupling. The free electrons' damping isn't calculated, but taken as 0.1 eV. The transitions between bands are smeared by 0.1 eV, and their lifetimes, which would smooth peaks and dips, are left out.", "A reflectance is a flat surface's at normal incidence, and the colour is that of its mirror reflection in daylight. They and ε are means over polarisations. The film is free-standing and has that mean ε, and the sunlight is AM1.5G. The sphere is far smaller than the wavelength, and a value for a range is a mean over photon energy.", "The lowest plasmon is taken as the first energy at which ε₁ rises through zero with an ε₂ under 2, or under 5 if that zero is sharp. The strongest peak of energy loss can lie far higher. Over 8 eV ε₁ often grazes zero, so the plasmon can be many eV wide, and another zero could have counted. Its energy hasn't been tested against measurement."], "structure": {"cell": {"a": 4.415, "c": 10.394}, "sites": [["Sr", "2g", 0, 0.5, 0.2489], ["Pd", "1a", 0, 0, 0], ["Pd", "1b", 0.5, 0.5, 0], ["Pd", "2g", 0, 0.5, 0.6437], ["Ag", "1c", 0.5, 0.5, 0.5], ["Ga", "1d", 0, 0, 0.5], ["Ga", "2g", 0, 0.5, 0.8823]], "relaxed_in": "r²SCAN", "starting_structure": "a calculated one from the Alexandria database"}, "values": {"unscreened_plasma_energy_of_free_electrons_eV": 4.75, "least_unscreened_plasma_energy_over_polarisations_eV": 3.72, "polarisation_of_plasmon_and_onset": "across c", "lowest_plasmon_eV": 11.0, "interband_onset_eV": null, "reflectance_percent": {"450 nm": 48, "550 nm": 62, "633 nm": 68, "650 nm": 69}, "permittivity_at_633_nm": {"ε1": -10, "ε2": 10}, "interband_ε2": {"0.5 eV": 72, "0.75 eV": 49, "1 eV": 37, "1.25 eV": 23, "1.5 eV": 17, "2 eV": 9.6, "3 eV": 6.9, "5 eV": 4.1}, "plasmonic_quality_−ε1/ε2_at_633_nm": 0.99, "colour_CIELAB": {"L*": 83, "a*": 1, "b*": 13, "C*": 13}, "sunlight_absorbed_by_an_opaque_piece_percent": 31, "daylight_through_a_10_nm_film_percent": 43, "width_of_hyperbolic_range_eV": 0.0, "absorption_of_a_small_sphere_in_water_um2_per_um3": {"400 to 700 nm": 31, "700 to 1350 nm": 4.5}, "mean_interband_ε2_from_800_to_2500_nm": 37}, "ground_state": {"method": "r²SCAN", "program": "dft", "energy_above_hull_meV_per_atom": 63, "magnetic_order": "none"}, "notes_on_the_results": {"notes": ["The free electrons' plasma energy is 4.75 eV (5.2 across c and 3.7 along c). The plasmon is given for light polarised across c, where the crystal conducts best. That polarisation's ε₁ first rises through zero at 5.14 eV, but with an ε₂ of 3.5 that is too damped to count as a plasmon. With such a loss a zero counts only if its width is under a fifth of its energy, and this one's width is 4.80 eV. The lowest zero that is sharp, or has little loss, is the plasmon at 11.00 eV.", "For light polarised across c, the ε₂ of the transitions between bands is already over 1 at 0.3 eV, the lowest energy that is looked at, so no onset is given. A clear window, in which it stays under 1 just above the plasmon, is looked for only where the plasmon lies under 5 eV.", "At 633 nm, depending on the polarisation, it reflects 66% across c and 72% along c, a contrast of 6 points.", "The absorption of a small sphere of it in water has no strong, clear peak between 0.5 and 5 eV, but rises to 74 μm² per μm³ by 5 eV. The sphere's plasmon needs ε₁ near −3.5 and a small ε₂.", "From 5.70 eV to 6.63 eV, ε₁ is negative for one polarisation and positive for another, and that is the widest of several such stretches. But to count as hyperbolic it has to be larger in size than ε₂ in both, and no such range is 0.05 eV wide. Within that stretch it comes nearest at 6.41 eV, where ε is 0.59 + 3.0i across c and −0.48 + 2.4i along c."]}, "run_times": {"this_property": ["r²SCAN single point with independent-particle optics (10 atoms, 294 k-points, 147-point k-mesh for the optics, 168 bands, k·p interpolation between the k-points): 2.0 min on 4 vCPUs (AMD EPYC)."]}}